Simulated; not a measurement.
{"step": "chd* → cyclo[CH2CHCHCHCHCH]* + H*", "covered_by": "CH2CHCHCH2*, 2 in the cell, or 1.8 a nm²", "abbreviations": {"chd": "1,3-cyclohexadiene, C6H8"}, "face": "Mo(110)", "about": "Part of a network of reactions for the thermal atomic layer deposition of Mo on itself. The slab was cut from the crystal at rev-vdW-DF2's lattice (a = 3.149 Å), and is 6.7 Å thick, with its lowest 50% of atoms held. In rev-vdW-DF2's tests of this slab with Cl, CO and an adatom, a finer k-mesh than the energies' moved an energy of adsorption by up to 0.03 eV (1.5%), a wider cell (where the site was the same) by 0.02 eV (0.8%), and more held layers by 0.02 eV (0.9%), where the percentages are of those energies' mean size. ", "method": "Plane-wave PAW DFT in our DFT code. rev-vdW-DF2 made the structures and vibrations, from starts that learned potentials proposed, and r²SCAN+rVV10, optB88-vdW and RPBE are single points on those structures. optB88-vdW is close kin to rev-vdW-DF2, so their agreement shows little. RPBE has no dispersion, so it binds large fragments too weakly, to the slab and to each other. A star marks what is adsorbed. Energies are electronic, with no zero-point energy unless they say so. PET-MAD ran with D3 dispersion. The slab is Mo64, with its lowest 32 atoms held, in a cell of 1.12 nm² by 25 Å, with a dipole correction. Its k-mesh is 2×2 shifted for structures and 3×3 for energies, which are extrapolated from a Gaussian smearing of 0.2 eV. Each energy had a search for lower electronic states. rev-vdW-DF2's also tested for a magnet, and the other methods have spin only where it found one. In a bond or a structure the slab's atoms are marked (s) and the layer's (l), and z is from the slab's highest atom under the layer alone. Atoms count as bonded within 1.22 times the sum of their covalent radii plus 0.1 Å, and hollows of different stacking aren't told apart. Wavenumbers are with the slab held still, so by the reduced mass the stretch of a bond to one of its atoms is too low, by up to about half where that atom is much the lighter. The layer is held still too, so the stretch of a heavy atom's bond to one of its light atoms can be several times too low. The layer's copies are spectators, and whatever the equation names is added to them. Every structure has that same count, which stay whole on the slab but are arranged anew, and its energy is taken against the layer alone, as its own search arranged it, which needn't be the lowest way. What is added can squeeze the spectators into the rest of a small cell, which can cost more than on a wide face at this coverage. Only a metal atom that is added, bare or in a complex, may bond to spectators, and not if one of its ligands is their like. Any other bond to one counts as another species, and so as another step. Whether such a layer would form, or last at a process's temperature, isn't tested here. Each reactant and product is at its lowest found, in a cell of its own with the whole layer.", "the_layer_alone_in_rev-vdW-DF2": {"copies_by_their_bonds": {"C to 2 Mo (×4); H to 1 Mo": 1, "C to 1 Mo; C to 2 Mo (×2); C to 3 Mo; H to 1 Mo (×2)": 1}}, "search": "The learned potential PET-MAD began 18 scans and 40 guesses with the bonds half made, tried tops in 64 further arrangements of the spectators, and refined the lowest. DFT tried 3 of its lowest paths, and a lower one may exist. Moves between sites, of the spectators too, are taken to be faster than the step.", "known_errors": ["Against 15 barriers of small molecules on Ru, Rh, Ir and NiAl, derived from measurements (three are those of functionals that match molecular beams, one of them RPBE), the mean absolute error was 0.41 eV (46% of the mean size) in rev-vdW-DF2, 0.50 (55%) in r²SCAN+rVV10, 0.35 (39%) in optB88-vdW and 0.16 (18%) in RPBE. On average rev-vdW-DF2 put the 7 from the gas 0.56 eV (77%) too low, the 5 splittings on the surface 0.29 eV (31%) too low and the 3 recombinations 0.28 eV (22%) too high. In rev-vdW-DF2, 29 differences between them of over 0.2 eV (0.87 on average) were 58% off, and 86% had the right sign. So rev-vdW-DF2 missed our pass mark (0.2 eV and 25%, with differences under 50% off and 85% right in sign). RPBE met it. Trends between faces are barely tested. No measured case had a halogen, a precursor or a large ligand, or was on Mo or a silicide.", "That check is of clean faces. Among spectators only two values were checked, water's binding among O on Ru and CO's barrier to burning among O on Rh (with 0.44 of a layer, against the measured 0.5), and the mean absolute error was 0.18 eV (20% of the mean size) in rev-vdW-DF2, 0.33 (37%) in r²SCAN+rVV10, 0.18 (21%) in optB88-vdW and 0.27 (30%) in RPBE. These are too few for a pass.", "A lower arrangement may exist. A fragment that is no step's reactant has seldom had such a start.", "Of 161 random states and tops on covered faces, a search twice as long from another seed found one lower by over 0.1 eV for 29 (18%), by 1.12 eV at most, and only a higher one for 25. It found one for 1 of the 2 that had none.", "In 14 random cases with no spin in the narrower cells, VASP's r²SCAN+rVV10 gave the saddles' heights over their two ends within 0.008 eV of this program's on average (1.0% of their mean size), and 0.04 eV at worst."], "outcome": "The top is a saddle that was converged on DFT's forces, with a negative curvature along its mode. DFT relaxations from its two sides gave the structures before and after it. Those could stop at 0.05 eV/Å, so either may be a shelf and no true minimum.", "top_above_the_reactants_eV": {"covered": {"rev-vdW-DF2": 0.19, "r²SCAN+rVV10": 0.21, "optB88-vdW": 0.23, "RPBE": 0.24, "range": "0.05 eV, 23% of their mean size (0.04 eV without RPBE)"}, "clean": {"rev-vdW-DF2": 0.24, "r²SCAN+rVV10": 0.27, "optB88-vdW": 0.27, "RPBE": 0.29}}, "top_above_the_free_molecule_eV": {"covered": {"rev-vdW-DF2": -2.21, "r²SCAN+rVV10": -2.5, "optB88-vdW": -2.06, "RPBE": -0.35, "range": "2.15 eV, 121% of their mean size (0.44 eV without RPBE)", "signs": "agree"}, "clean": {"rev-vdW-DF2": -2.43, "r²SCAN+rVV10": -2.77, "optB88-vdW": -2.18, "RPBE": -0.71}}, "rise_of_the_top_from_the_clean_face_eV": {"rev-vdW-DF2": 0.22, "r²SCAN+rVV10": 0.28, "optB88-vdW": 0.12, "RPBE": 0.36, "range": "0.24 eV, 98% of their mean size (0.16 eV without RPBE)", "signs": "agree"}, "rates": {"about": "By transition-state theory, at kT/h over the highest in free energy of the top and the two sides, with no tunnelling, diffusion or count of equivalent paths. Where two fragments meet, a constant is per site, and is to be multiplied by both coverages. The adsorbate's atoms vibrate harmonically on a rigid slab, with imaginary modes and those under 50 cm⁻¹ raised to that, which understates the entropy of what is loosely bound. They leave out the layer's own vibrations and the entropy of its arrangements. The products apart have no energy here, so no rise to them is counted.", "°C": [200, 300, 400], "forward": {"rev-vdW-DF2_zero_point_change_to_the_top_eV": -0.12, "rev-vdW-DF2_prefactor_over_the_top_at_300_°C_per_s": "7.6e+12", "log10_rate_constant_per_s": {"rev-vdW-DF2": [12.1, 12.3, 12.4], "r²SCAN+rVV10": [11.9, 12.2, 12.3], "optB88-vdW": [11.7, 11.9, 12.1], "RPBE": [11.5, 11.8, 12.1], "range": [0.6, 0.5, 0.3], "range_without_RPBE": [0.4, 0.4, 0.3]}}, "from_the_gas": {"about": "Of an ideal gas that is trapped at every collision, and then either leaves or takes this step, on 15 sites a nm². It assumes a free way to where the path begins, which may be a ready hole in the layer, so the real chance may be orders of magnitude lower.", "collisions_per_site_and_s_at_10_Pa": [9000.0, 8200.0, 7600.0], "log10_chance_per_collision_if_the_way_in_is_free": {"rev-vdW-DF2": [0.0, 0.0, 0.0], "r²SCAN+rVV10": [0.0, 0.0, 0.0], "optB88-vdW": [0.0, 0.0, 0.0], "RPBE": [-0.2, -0.8, -1.3], "range": [0.2, 0.8, 1.3], "range_without_RPBE": [0.0, 0.0, 0.0]}}}, "in_rev-vdW-DF2": {"apart": {"chd*": "C to 1 Mo (×3); C to 3 Mo; H to 1 Mo; C to 2 Mo", "H*": "H to 3 Mo"}, "along_the_path": {"before": {"eV_against_the_top_on_the_structures_mesh": -0.18, "parting_C10–H11_Å": 1.17, "bonded": "C to 1 Mo (×3); C to 3 Mo; H to 1 Mo; C to 2 Mo"}, "top": {"eV_against_the_top_on_the_structures_mesh": 0.0, "parting_C10–H11_Å": 1.5, "bonded": "C to 1 Mo (×3); C to 3 Mo; H to 1 Mo; C to 2 Mo"}, "after": {"eV_against_the_top_on_the_structures_mesh": -0.62, "parting_C10–H11_Å": 2.45, "bonded": "C to 1 Mo (×3); C to 3 Mo; H to 3 Mo; C to 2 Mo"}}, "at_the_top": {"bonds_to_the_slab_Å": {"C1–Mo(s)": [2.15], "C3–Mo(s)": [2.5, 2.52, 2.62], "C5–Mo(s)": [2.21], "C10–Mo(s)": [2.34], "H11–Mo(s)": [1.8], "C13–Mo(s)": [2.42, 2.46]}, "own_bonds_Å": {"C1–C3": 1.47, "C3–C5": 1.48, "C5–C7": 1.52, "C7–C10": 1.52, "C1–C13": 1.47, "C10–C13": 1.49}, "bader_charge_e": -1.23, "bader_charges_e": {"C1": -0.21, "C3": -0.28, "C5": -0.23, "C7": 0.07, "C10": -0.13, "C13": -0.27}, "work_function_eV": {"the_layer_alone": 3.86, "with_it": 3.58}, "wavenumbers_cm-1": "955i 102 136 183 244 262 291 413 458 478 510 566 616 681 711 779 811 852 892 910 931 986 1023 1054 1085 1095 1161 1191 1219 1280 1282 1294 1310 1413 1743 2759 2820 2823 2942 2965 2977 3039", "to_the_nearest_spectators_Å": ["H8–H(l) 2.09", "H6–H(l) 2.32"], "structure_Å": "C1 0.00 0.00 2.04; H2 -0.83 -0.34 2.67; C3 0.24 1.44 1.86; H4 -0.63 2.09 2.11; C5 1.58 1.98 2.19; H6 1.55 2.99 2.64; C7 2.46 1.02 2.96; H8 3.48 1.43 3.07; H9 2.06 0.88 4.00; C10 2.51 -0.35 2.31; H11 3.71 -0.20 1.41; H12 3.06 -1.09 2.91; C13 1.18 -0.87 1.89; H14 1.01 -1.93 2.16; Mo(s) -0.11 -0.29 -0.08; Mo(s) -1.01 2.30 -0.15; Mo(s) 1.70 2.27 0.00; Mo(s) 2.64 -0.35 -0.03; H(l) 4.83 2.50 1.90; H(l) 0.59 4.97 1.92"}}, "doubts": ["The barrier to getting through the layer from the gas has no estimate here, and may be what limits this step."], "run_times": ["a search for a fragment's layers with the learned potential PET-MAD (114 atoms): 840 s on 16 vCPUs (AMD EPYC).", "anneals by molecular dynamics, and relaxations with a learned potential, and not DFT (84 atoms): 120 s on one shared H100.", "relaxations with a learned potential, and not DFT (84 atoms): 2 s on one shared H100.", "rev-vdW-DF2 relaxation of a slab in our DFT code, 5 runs (84 atoms): 75 to 127 s each on 16 vCPUs (AMD EPYC, Intel Xeon).", "rev-vdW-DF2 single point on a slab in our DFT code, with a search for lower electronic states, 3 runs (84 to 98 atoms): 36 to 428 s each on 16 vCPUs (AMD EPYC).", "a search for a fragment's poses with the learned potential PET-MAD (78 atoms): 209 s on 16 vCPUs (AMD EPYC).", "a search for a step's saddles with the learned potential PET-MAD, 2 runs (78 to 98 atoms): 297 to 642 s each on 16 vCPUs (AMD EPYC, Intel Xeon).", "a search for a fragment's poses among spectators with the learned potential PET-MAD (98 atoms): 647 s on 16 vCPUs (Intel Xeon).", "rev-vdW-DF2 search for a saddle and its ends in our DFT code, with the learned potential PET-MAD choosing the steps (98 atoms): 1,063 s on 16 vCPUs (Intel Xeon).", "r²SCAN+rVV10 single point on a slab in our DFT code, with a search for lower electronic states, 2 runs (84 to 98 atoms): 154 to 217 s each on 16 vCPUs (AMD EPYC).", "optB88-vdW single point on a slab in our DFT code, with a search for lower electronic states, 2 runs (84 to 98 atoms): 94 to 127 s each on 16 vCPUs (AMD EPYC, Intel Xeon).", "RPBE single point on a slab in our DFT code, with a search for lower electronic states, 2 runs (84 to 98 atoms): 46 to 65 s each on 16 vCPUs (AMD EPYC, Intel Xeon).", "rev-vdW-DF2 force constants of an adsorbate by finite differences in our DFT code, 3 runs (98 atoms): 373 to 1,551 s each on 16 vCPUs (AMD EPYC, Intel Xeon)."]}